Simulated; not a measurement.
{"formula": "YMoO3", "space_group": "Pnma", "property": "effective masses", "method": {"name": "r²SCAN+U without spin–orbit coupling or phonons, as the bare bands' conductivity masses, averaged over each edge's carriers at 300 K", "program": "The DFT code and BoltzTraP2 26.3.1"}, "notes": ["A carrier's mass is the harmonic mean over directions.", "The distance to the next band is the least at one k-point, among the states within 0.1 eV of the edge.", "The moments are held in their order, which a real crystal may have lost at 300 K. Another order, even of nearly the same energy, can halve or double a heavy mass.", "These masses can depend strongly on the U, and with the same U two codes differed by a quarter in one of our tests. Real carriers in such a crystal may hop as small polarons, which are left out.", "Coordinates of k are in the reciprocal axes of the conventional cell.", "The remaining notes are on the crystal's structure and ground state.", "The gap in r²SCAN+U may be too narrow, but a U on Mo or W can also open a gap in a crystal that is really a metal.", "r²SCAN+U can choose the wrong magnetic order, or give one to a crystal that really has none."], "caution": "Some of these results are doubtful; see the notes after them.", "structure": {"cell": {"a": 5.802, "b": 7.851, "c": 5.432}, "sites": [["Y", "4c", 0.0679, 0.25, 0.4791], ["Mo", "4a", 0, 0, 0], ["O", "4c", 0.4348, 0.25, 0.6371], ["O", "8d", 0.1915, 0.5669, 0.6839]], "relaxed_in": "r²SCAN+U (U = 2.7 eV on Mo)", "starting_structure": "a calculated one from the Alexandria database"}, "values": {"electron_mass_mₑ": 1.2, "electron_masses_by_direction_mₑ": {"along c": 0.98, "along b": 1.2, "along a": 1.6}, "electron_density_of_states_mass_mₑ": 1.2, "effective_density_of_conduction_states_at_300_K_per_cm3": 3.2e+19, "conduction_bottom_at": "zone-boundary point k = (0, 0.5, 0.5)", "distance_to_the_next_conduction_band_of_its_spin_eV": 0.35, "hole_mass_mₑ": 4.1, "hole_masses_by_direction_mₑ": {"along a": 3.6, "along b": 3.8, "along c": 5.2}, "hole_density_of_states_mass_mₑ": 5.6, "effective_density_of_valence_states_at_300_K_per_cm3": 3.3e+20, "valence_top_at": "zone-boundary point k = (0, 0.5, 0.5)", "distance_to_the_next_valence_band_of_its_spin_eV": 0.0}, "ground_state": {"method": "r²SCAN+U", "program": "dft", "energy_above_hull_meV_per_atom": 0, "magnetic_order": "antiferromagnetic"}, "notes_on_the_results": {"notes": ["The remaining notes are on the crystal's structure and ground state.", "Learned potentials relaxed some other structures of this formula and put them higher, and DFT didn't calculate them, so one may still be lower."], "on_the_method": {"known_error": "We have no test on magnets or on bands as narrow as its holes', whose masses depend strongly on the functional and the U, and whose real carriers often hop as small polarons."}}, "run_times": {"this_property": ["r²SCAN+U single point with band energies, 6 runs (20 atoms, 160 k-points, spin-polarised): from 19 s (bands at 23 k-points) to 41 s (bands at 320 k-points) on 16 vCPUs (AMD EPYC), summing to 3.2 min.", "BoltzTraP2, band interpolation and Boltzmann transport (20 atoms, 18 bands, 586 irreducible k-points): 35 s on 4 vCPUs (AMD EPYC).", "Together these used 54 vCPU-minutes."]}}